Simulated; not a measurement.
{"formula": "Sr2ZnHfSe5", "space_group": "Cmc2_1", "property": "band gap", "method": {"name": "HSE06, without phonons or spin–orbit coupling, but for the values that name the coupling", "program": "dft", "known_error": "In our tests on 150 semiconductors to which it gave 1 to 4 eV, HSE06 missed the measured gap by 0.3 eV on average, and was up to about 1 eV too narrow in ionic ones."}, "notes": ["The change that spin–orbit coupling makes to the gap is from HSE06 made self-consistent with it.", "In our tests on 16 gaps under 4 eV, HSE06 with the coupling was 0.2 eV narrower than measured on average, and it can be 1 eV narrower in an ionic crystal.", "Coordinates of k are in the reciprocal axes of the conventional cell."], "structure": {"cell": {"a": 4.018, "b": 17.902, "c": 12.694}, "sites": [["Sr", "4a", 0, 0.1098, 0], ["Sr", "4a", 0, 0.1251, 0.3697], ["Zn", "4a", 0, 0.4436, 0.2408], ["Hf", "4a", 0, 0.2088, 0.6654], ["Se", "4a", 0, 0.0588, 0.6331], ["Se", "4a", 0, 0.2855, 0.0232], ["Se", "4a", 0, 0.3032, 0.3106], ["Se", "4a", 0, 0.3544, 0.6801], ["Se", "4a", 0, 0.5006, 0.4081]], "relaxed_in": "r²SCAN+rVV10", "starting_structure": "a calculated one from the Alexandria database"}, "values": {"band_gap_eV": 1.36, "gap_type": "indirect", "valence_top_at": "Γ", "conduction_bottom_at": "zone-boundary point k = (0, 1, 0)", "least_direct_gap_eV": 1.44, "least_direct_gap_at": "Γ", "band_gap_with_spin_orbit_eV": 1.27, "least_direct_gap_with_spin_orbit_eV": 1.35}, "ground_state": {"method": "r²SCAN+rVV10", "program": "dft", "energy_above_hull_meV_per_atom": 24, "band_gap_eV": 0.94, "band_gap_with_spin_orbit_eV": 0.86, "magnetic_order": "none"}, "run_times": {"this_property": ["HSE06 single point with band energies (18 atoms, 60 k-points, bands at 2 k-points): 57 s on 32 vCPUs (AMD EPYC).", "HSE06 single point with band energies (18 atoms, 10 k-points, bands at 1 k-point): 31 s on 16 vCPUs (AMD EPYC).", "HSE06+SOC single point with band energies (18 atoms, 10 k-points, bands at 1 k-point): 85 s on 32 vCPUs (AMD EPYC).", "Together these used 84 vCPU-minutes."]}}